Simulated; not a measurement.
{"formula": "ZnGeO3", "space_group": "R-3", "property": "surface energy and band edges", "of": {"face": "(0 0 0 1)", "termination": "Zn, with 3 O at 0.78 Å beneath it as cut"}, "method": {"name": "r²SCAN on a slab, with HSE06 for the band edges that are marked so", "program": "dft", "known_error": "In our tests on ten faces, ionisation energies were on average 0.4 eV off in HSE06 and 0.8 in r²SCAN, and up to 1.1 and 1.7 too low (MgO), and seven faces' affinities 0.3 and 0.4 eV off on average, and up to 0.9 and 1.2; the surface energy is untested."}, "notes": ["The cut breaks 28.1 Zn–O (2.30 Å) bonds per nm², for the two new faces together.", "The slab is bare and stoichiometric. A learned potential (PET-OMat) chose its cut and starting positions, from which r²SCAN relaxed it, with its middle held. A reconstruction may have been missed.", "The remaining notes are on the crystal's structure and ground state.", "The gap in r²SCAN is typically 20 to 30% too narrow, by our tests."], "caution": "The crystal's structure or ground state is in some doubt; see the notes after the results.", "values": {"surface_energy_J_per_m2": 0.62, "ionisation_energy_eV": 6.71, "electron_affinity_eV": 3.51, "ionisation_energy_hse06_eV": 7.51, "electron_affinity_hse06_eV": 3.08, "gap_at_face_eV": 3.19, "tensile_surface_stress_averaged_over_directions_N_per_m": -1.4, "outer_atoms_move_out_from_slab_middle_A": {"Zn": -0.48}}, "structure": {"cell": {"a": 4.966, "c": 13.853}, "sites": [["Zn", "6c", 0, 0, 0.1326], ["Ge", "6c", 0, 0, 0.3437], ["O", "18f", 0.015, 0.3766, 0.9237]], "relaxed_in": "r²SCAN", "starting_structure": "a calculated one from the Materials Project", "slab": {"atoms": 50, "thickness_A": 23.1, "surface_cell": {"a": 4.97, "b": 4.97, "gamma": 120.0}}}, "ground_state": {"method": "r²SCAN", "program": "dft", "energy_above_hull_meV_per_atom": 16, "magnetic_order": "none"}, "notes_on_the_results": {"notes": ["The remaining notes are on the crystal's structure and ground state.", "Learned potentials relaxed some other structures of this formula and put them higher, and DFT didn't calculate them, so one may still be lower."]}, "run_times": {"this_property": ["The learned potential PET-OMat, first guess at the structure, which DFT may not use (10 atoms): 13 s on 4 vCPUs (Intel Xeon).", "The learned potential PET-OMat, screening and relaxations of candidate slabs, 3 runs (at most 128 atoms): from 57 s (1 face) to 4.6 min (14 faces) on 16 vCPUs (AMD EPYC), summing to 6.6 min.", "r²SCAN relaxation in a fixed cell, 6 runs (cell with vacuum): from 24 s (50 atoms, 16 k-points, 4 steps) to 4.8 min (60 atoms, 12 k-points, 8 steps) on 16 vCPUs, summing to 9.9 min.", "r²SCAN single point, 7 runs: from 10 s (10 atoms, 120 k-points) to 33 s (40 atoms, 6 k-points, cell with vacuum) on 4 vCPUs (Intel Xeon), summing to 2.1 min.", "r²SCAN single point, 5 runs (cell with vacuum): from 12 s (30 atoms, 20 k-points) to 28 s (60 atoms, 15 k-points) on 16 vCPUs, summing to 1.7 min.", "r²SCAN single point with band energies, 3 runs (cell with vacuum): from 14 s (50 atoms, 25 k-points, bands at 14 k-points) to 1.8 min (60 atoms, 15 k-points, bands at 29 k-points) on 16 vCPUs (AMD EPYC), summing to 3.0 min.", "r²SCAN single point with band energies, 2 runs (10 atoms, bands at 1 k-point): 5 s (4×4×4 k-mesh) and 5 s (81 k-points) on 4 vCPUs (Intel Xeon).", "HSE06 single point with band energies (10 atoms, 4×4×4 k-mesh, bands at 1 k-point): 17 s on 16 vCPUs (Intel Xeon).", "HSE06 single point, 3 runs (cell with vacuum): from 85 s (30 atoms, 9 k-points) to 5.0 min (40 atoms, 6 k-points) on 16 vCPUs, summing to 8.1 min.", "Together these used 8.0 vCPU-hours.", "These runs were for 3 cuts of its faces together."]}}